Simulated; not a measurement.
{"formula": "HfTi2Ni2Pd2As4", "space_group": "Pm", "property": "band gap", "method": {"name": "HSE06, without phonons or spin–orbit coupling, but for the values that name the coupling", "program": "dft", "known_error": "In our tests HSE06 closed several narrow gaps, of up to 0.3 eV, and an optical one of 0.75 eV. A zero can also be false where the real crystal has a lower symmetry."}, "caution": "The crystal's structure or ground state is in some doubt; see the notes after the results.", "structure": {"cell": {"a": 6.364, "b": 3.791, "c": 7.304, "beta": 90.6}, "sites": [["Hf", "1a", 0, 0, 0], ["Ti", "1b", 0.0756, 0.5, 0.6126], ["Ti", "1b", 0.5637, 0.5, 0.4907], ["Ni", "1a", 0.9202, 0, 0.3645], ["Ni", "1b", 0.1605, 0.5, 0.2549], ["Pd", "1a", 0.3819, 0, 0.7416], ["Pd", "1b", 0.6832, 0.5, 0.8767], ["As", "1a", 0.2957, 0, 0.4035], ["As", "1a", 0.794, 0, 0.6621], ["As", "1b", 0.2872, 0.5, 0.9471], ["As", "1b", 0.776, 0.5, 0.2073]], "relaxed_in": "r²SCAN", "starting_structure": "a calculated one from the Open Quantum Materials Database"}, "values": {"band_gap_eV": 0.0, "band_gap_with_spin_orbit_eV": 0.0}, "ground_state": {"method": "r²SCAN", "program": "dft", "energy_above_hull_meV_per_atom": 7, "band_gap_eV": 0.0, "band_gap_with_spin_orbit_eV": 0.0, "magnetic_order": "none"}, "notes_on_the_results": {"notes": ["The valence and conduction bands overlap, by at least 0.25 eV.", "When HSE06 is made self-consistent with spin–orbit coupling, any gap is still under 0.05 eV.", "The remaining notes are on the crystal's structure and ground state.", "The ground state's bands, in r²SCAN, touch or overlap only slightly, and that functional can close a real gap."]}, "run_times": {"this_property": ["HSE06 single point with band energies (11 atoms, 105 k-points, bands at 16 k-points): 8.9 min on 16 vCPUs (AMD EPYC).", "HSE06+SOC single point with band energies (11 atoms, 105 k-points, bands at 2 k-points): 18 min on 32 vCPUs (AMD EPYC).", "Together these used 12 vCPU-hours."]}}